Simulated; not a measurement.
{"formula": "BaZn2GaGe", "space_group": "I4mm", "property": "electric field gradients and quadrupole couplings", "method": {"name": "r²SCAN", "program": "dft", "known_error": "In our tests on 74 crystals, 83 quadrupole couplings of various elements lay typically 10% from the measured ones, and within 25% four times in five, though small ones can be far off."}, "notes": ["The gradients are for atoms at rest. Vzz is the tensor's principal value of largest size. A coupling is the size of eQVzz/h, for the isotope's tabulated quadrupole moment Q (Stone, IAEA, INDC(NDS)-0833, 2021)."], "caution": "Some of these results are doubtful; see the notes after them.", "values": {"sites": {"Ba": {"Vzz_1e21_V_per_m2": 4.63, "asymmetry": 0.0, "isotope": "137Ba", "quadrupole_coupling_size_MHz": 26.4, "highest_NQR_line_MHz": 13.2}, "Zn": {"Vzz_1e21_V_per_m2": -2.99, "asymmetry": 0.03, "isotope": "67Zn", "quadrupole_coupling_size_MHz": 8.81, "highest_NQR_line_MHz": 2.64}, "Ga": {"Vzz_1e21_V_per_m2": 2.04, "asymmetry": 0.0, "Vzz_axis": "along c (towards a neighbouring Ge)", "isotope": "69Ga", "quadrupole_coupling_size_MHz": 8.43, "highest_NQR_line_MHz": 4.21}, "Ge": {"Vzz_1e21_V_per_m2": 3.8, "asymmetry": 0.0, "isotope": "73Ge", "quadrupole_coupling_size_MHz": 18.0, "highest_NQR_line_MHz": 3.01}}}, "structure": {"cell": {"a": 4.475, "c": 10.829}, "sites": [["Ba", "2a", 0, 0, 0], ["Zn", "4b", 0, 0.5, 0.2483], ["Ga", "2a", 0, 0, 0.6233], ["Ge", "2a", 0, 0, 0.3794]], "relaxed_in": "r²SCAN", "starting_structure": "a calculated one from the Open Quantum Materials Database"}, "ground_state": {"method": "r²SCAN", "program": "dft", "energy_above_hull_meV_per_atom": 11, "magnetic_order": "none"}, "notes_on_the_results": {"notes": ["By Löwdin's projections, Ga's p orbital along the axis of Vzz holds 0.81 electrons, and the two across it 0.96 each on average. These counts move charge from anions to cations, so they compare only between sites with like neighbours, and to about 0.03 electron. In our tests an imbalance of under 0.2 electron followed the gradient poorly.", "At Ba, Zn and Ge, a coarser mesh of k-points may change the gradient by up to a quarter, or by 0.04 × 10²¹ V/m² where it is small."]}, "run_times": {"this_property": ["r²SCAN single point with electric field gradients, 2 runs (5 atoms): 26 s (1,600 k-points) and 47 s (3,888 k-points) on 4 vCPUs (AMD EPYC).", "r²SCAN single point (5 atoms, 864 k-points): 19 s on 4 vCPUs (AMD EPYC).", "Together these used 6.1 vCPU-minutes."]}}